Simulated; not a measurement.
{"formula": "YHf2Ni9", "space_group": "R-3m", "property": "magnetic ground state among collinear orders", "method": {"name": "r²SCAN", "program": "dft", "known_error": "On metals of V to Ni other than oxides and halides in our tests, it told rightly whether a magnet has a net moment or is an antiferromagnet in 82 of 96, made strong magnets' net moments 14% too large on average, and gave moments to 13 of 22 that have no magnetic order. Its competing phases and elements may have used any of our builds. Put on one zero, their energies agreed within 0.13 meV per atom in nine of ten, but about one magnetic run in fifty ended in another state."}, "notes": ["The moments are spins alone, and a site's is that within a sphere whose radius is about 0.4 of its atom's shortest bond.", "A label such as Ni1 counts that element's sites, in the structure's order.", "The values with spin–orbit coupling rest on a further run, with no atom moved and the spins started along c. All the others leave it out.", "Moments that are too large can reverse the polarisation's sign, as they do in iron.", "In our tests r²SCAN made most magnetic metals' net moments too large, a few by over half. A weak moment can be several times too large, and even a large one may not be real."], "caution": "Some of these results are doubtful; see the notes after them.", "values": {"magnetic_order": "ferromagnetic", "kind_of_order_is_decided_in_this_method": false, "net_moment_μB_per_formula_unit": 0.63, "magnetisation_T": 0.047, "site_moments_μB": {"Hf": -0.03, "Ni1": 0.1, "Ni2": 0.11, "Ni3": 0.11}, "spin_polarisation_at_fermi_level_percent": -48, "with_spin_orbit": {"net_spin_moment_μB_per_formula_unit": 0.64}, "without_it_on_the_same_k_points": {"net_spin_moment_μB_per_formula_unit": 0.67}, "list_of_orders": [{"order": "parallel spins", "energy_meV_per_magnetic_atom": 0}, {"order": "no moments", "energy_meV_per_magnetic_atom": 1.1}]}, "structure": {"cell": {"a": 4.836, "c": 23.514}, "sites": [["Y", "3a", 0, 0, 0], ["Hf", "6c", 0, 0, 0.14], ["Ni", "3b", 0, 0, 0.5], ["Ni", "6c", 0, 0, 0.3338], ["Ni", "18h", 0.1642, 0.8358, 0.2478]], "relaxed_in": "r²SCAN", "starting_structure": "a calculated one from the Alexandria database"}, "ground_state": {"method": "r²SCAN", "program": "dft", "energy_above_hull_meV_per_atom": 40}, "notes_on_the_results": {"notes": ["By their coarse meshes of k-points, the list's energies can be several meV off.", "The polarisation is averaged over about 0.1 eV, and is negative since it favours the minority spin.", "The magnetic order is undecided, since the lowest states are too close to rank with confidence. One of them has no moments, and the values are for another. DFT often gives a metal weak moments that the real one lacks, so this one's may not be real.", "This is the lowest state found from eight collinear starts. The list's distances and energies, per Ni, are from rougher runs with fewer k-points, on the structure relaxed from parallel spins. With the two compared states relaxed and with the full k-points, the best other state lies 0.8 meV per Ni higher."]}}